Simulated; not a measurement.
{"formula": "Sc6Sn2Si", "space_group": "P-62m", "property": "relaxed structure and formation energy", "method": {"name": "r²SCAN", "program": "dft", "known_error": "On alloys and other crystals with few anions or none in our tests, it missed measured formation enthalpies by 0.05 eV per atom and volumes by 1.5% on average. Its competing phases and elements may have used any of our builds. Put on one zero, their energies agreed within 0.13 meV per atom in nine of ten, but about one magnetic run in fifty ended in another state."}, "notes": ["A learned potential took the relaxation's first steps, and DFT finished it. No distortion of lower symmetry was looked for, except any that an order of spins or orbitals brings, so the crystal may be unstable against one.", "The values with spin–orbit coupling rest on a further run, with no atom moved and the spins started along c. All the others leave it out.", "The hull is built from a list of measured and predicted phases of these elements, in the same method. Most of those were relaxed by a learned potential and then loosely by DFT, which in a few left the potential's cell as it was.", "In our tests the cohesive energies of 22 transition metals missed by 0.4 eV per atom on average, and a compound carries its elements' errors in proportion.", "The states at the Fermi level are averaged over about 0.1 eV.", "A label such as Sc1 counts that element's sites, in the structure's order.", "The formation energy is relative to hcp Sc (ferromagnetic in r²SCAN, unlike the real metal; the moments lower that metal by about 40 meV per Sc atom), grey Sn and diamond Si.", "Our list of phases has no other structure of this formula, so none was compared.", "r²SCAN puts grey tin, the reference for Sn, about 0.1 eV per atom too far below white tin, the metal (against the real difference in Mehl et al., arXiv:2010.07168). So a metal's formation energy can be about 0.1 eV too high for each Sn atom, as our fit to measured intermetallics also finds, with a wide scatter. That changes its energy above the hull only where elemental Sn is a competing phase.", "r²SCAN can give a metal moments that are too large, or that the real one lacks, and can choose the wrong order."], "values": {"formation_energy_eV_per_atom": -0.683, "energy_above_hull_meV_per_atom": 5, "cohesive_energy_eV_per_atom": 4.61, "band_gap_eV": 0.0, "states_at_fermi_level_per_eV_per_atom": 0.45, "unenhanced_sommerfeld_coefficient_mJ_per_K2_per_mol_of_atoms": 1.06, "density_g_per_cm3": 4.36, "volume_Å3_per_atom": 22.66, "magnetic_order": "ferromagnetic", "kind_of_order_is_decided_in_this_method": true, "net_moment_μB_per_formula_unit": 5.85, "formation_energy_with_spin_orbit_eV_per_atom": -0.684, "band_gap_with_spin_orbit_eV": 0.0, "states_at_fermi_level_with_spin_orbit_per_eV_per_atom": 0.44, "dimensions_of_bonding": 3, "is_polar": false, "nearest_neighbours_Å": {"Sc–Si": 2.74, "Sc–Sn": 2.95}, "neighbours": {"Sc1": "2 Si at 2.74 Å, 2 Sn at 2.95 Å and 8 Sc (2 at 3.21, 4 at 3.35 and 2 at 3.39 Å)", "Sc2": "1 Si at 3.06 Å, 4 Sn at 3.08 Å and 6 Sc (4 at 3.35 and 2 at 3.39 Å)", "Sn": "9 Sc (3 at 2.95 and 6 at 3.08 Å)", "Si": "9 Sc (6 at 2.74 and 3 at 3.06 Å) [tricapped trigonal prism]"}, "lowest_mixture_of_other_formulas": [{"formula": "Sc5Sn3", "space_group": "P6_3/mcm", "share_of_atoms": 0.37, "formation_energy_eV_per_atom": -0.753, "structure_is_from": "the Materials Project"}, {"formula": "Sc3Sn", "space_group": "P6_3/mmc", "share_of_atoms": 0.333, "formation_energy_eV_per_atom": -0.509, "structure_is_from": "the Materials Project"}, {"formula": "Sc5Si3", "space_group": "P6_3/mcm", "share_of_atoms": 0.296, "formation_energy_eV_per_atom": -0.81, "structure_is_from": "the Materials Project"}], "energy_above_that_mixture_meV_per_atom": 5}, "structure": {"cell": {"a": 7.64, "c": 4.035}, "sites": [["Sc", "3f", 0.2427, 0, 0], ["Sc", "3g", 0.5995, 0, 0.5], ["Sn", "2c", "1/3", "2/3", 0], ["Si", "1b", 0, 0, 0.5]], "relaxed_in": "r²SCAN", "before_relaxation": {"source": "a calculated one from the Alexandria database", "space_group": "P-62m", "cell": {"a": 7.73, "c": 3.909}, "sites": [["Sc", "3f", 0.2478, 0, 0], ["Sc", "3g", 0.607, 0, 0.5], ["Sn", "2c", "1/3", "2/3", 0], ["Si", "1b", 0, 0, 0.5]]}}, "run_times": {"relaxation_and_ground_state": ["The learned potential PET-MAD, first guess at the structure, which DFT may not use (9 atoms): 11 s on 4 vCPUs (AMD EPYC).", "r²SCAN single point, 8 runs (9 atoms): from 13 s (54 k-points, spin-polarised) to 97 s (250 k-points, spin-polarised, light settings) on 4 vCPUs (AMD EPYC), summing to 6.5 min.", "r²SCAN single point, 6 runs (18 atoms, spin-polarised): from 19 s (5×5×5 k-mesh, light settings) to 1.8 min (180 k-points, light settings) on 16 vCPUs (AMD EPYC), summing to 5.7 min.", "r²SCAN relaxation, 2 runs (spin-polarised, 5 steps): 16 s (9 atoms, 250 k-points) and 44 s (18 atoms, 135 k-points) on 16 vCPUs (AMD EPYC).", "r²SCAN single point with band energies (9 atoms, 588 k-points, bands at 120 k-points, spin-polarised): 29 s on 16 vCPUs (AMD EPYC).", "r²SCAN single point with density of states (9 atoms, 112 k-points, 896-point k-mesh for the density of states, spin-polarised): 9 s on 16 vCPUs (AMD EPYC).", "r²SCAN+SOC single point with density of states (9 atoms, 112 k-points, 896-point k-mesh for the density of states): 20 s on 16 vCPUs (AMD EPYC).", "Together these used 2.5 vCPU-hours."]}}